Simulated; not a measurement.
{"formula": "Ba3MnUS6", "space_group": "R-3c", "property": "effective masses", "method": {"name": "r²SCAN+rVV10 without spin–orbit coupling or phonons, as the bare bands' conductivity masses, averaged over each edge's carriers at 300 K", "program": "The DFT code and BoltzTraP2 26.3.1", "known_error": "We have no test on magnets or on bands as narrow as its electrons', whose masses depend strongly on the functional, and whose real carriers often hop as small polarons."}, "notes": ["A carrier's mass is the harmonic mean over directions.", "The distance to the next band is the least at one k-point, among the states within 0.1 eV of the edge.", "The masses are averaged over magnetic domains.", "The moments are held in their order, which a real crystal may have lost at 300 K. Another order, even of nearly the same energy, can halve or double a heavy mass.", "In reality an actinide's 5f bands are much changed by spin–orbit coupling and by correlation, which are left out, so the figures for any edge that is made of them are only a rough guide.", "The remaining notes are on the crystal's structure and ground state.", "A partly filled 5f shell has several states in r²SCAN, and a calculation can end in one that is up to 0.1 eV per atom above the lowest, with another gap and another ranking of the magnetic orders.", "The ground state's moments on uranium are the spins alone, without the orbital moments that spin–orbit coupling brings. The real moments on uranium, and their order, may be quite different, or they may vanish.", "r²SCAN puts the filled 5f levels of uranium too high and the empty ones too low, so the real gap may be much wider than r²SCAN's.", "With spin–orbit coupling a gap in r²SCAN+rVV10 is usually too narrow, so it needn't be nearer the real one than the gap without.", "r²SCAN+rVV10 can choose the wrong magnetic order, or give one to a crystal that really has none."], "caution": "Some of these results are doubtful; see the notes after them.", "structure": {"cell": {"a": 12.041, "c": 13.624}, "sites": [["Ba", "18e", 0.3802, 0, 0.25], ["Mn", "6b", 0, 0, 0], ["U", "6a", 0, 0, 0.25], ["S", "36f", 0.0258, 0.1805, 0.3825]], "relaxed_in": "r²SCAN+rVV10", "starting_structure": "a calculated one from the Materials Project"}, "values": {"electron_mass_mₑ": 27, "electron_masses_by_direction_mₑ": {"in the ab plane": 27, "along c": 26}, "electron_density_of_states_mass_mₑ": 11, "effective_density_of_conduction_states_at_300_K_per_cm3": 9.6e+20, "distance_to_the_next_conduction_band_of_its_spin_eV": 0.0, "hole_mass_mₑ": 1.2, "hole_masses_by_direction_mₑ": {"in the ab plane": 17, "along c": 0.44}, "hole_density_of_states_mass_mₑ": 2.6, "effective_density_of_valence_states_at_300_K_per_cm3": 1e+20, "distance_to_the_next_valence_band_of_its_spin_eV": 0.13}, "ground_state": {"method": "r²SCAN+rVV10", "program": "dft", "energy_above_hull_meV_per_atom": 0, "magnetic_order": "antiferromagnetic", "kind_of_order_is_decided_in_this_method": false}, "notes_on_the_results": {"notes": ["The gap of these bands, 0.71 eV, is well under HSE06's, 2.21, so their edges may be other states than the real ones, or have other shapes.", "The magnetic cell is twice as large as the crystal's primitive cell. That folds the bands, so the next band can be the same one, brought from another wavevector.", "The remaining notes are on the crystal's structure and ground state.", "The magnetic order is undecided, since the states that were compared may fill their orbitals differently.", "The ground state's band edges weren't searched for again with spin–orbit coupling, so its gap with that may be too wide."]}, "run_times": {"this_property": ["r²SCAN+rVV10 single point with band energies, 8 runs (44 atoms, 54 k-points, spin-polarised): from 2.5 min (bands at 20 k-points) to 10 min (bands at 160 k-points) on 16 vCPUs (AMD EPYC), summing to 61 min.", "BoltzTraP2, band interpolation and Boltzmann transport (44 atoms, 22 bands, 390 irreducible k-points): 4 s on 4 vCPUs (Intel Xeon).", "Together these used 16 vCPU-hours."]}}